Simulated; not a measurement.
{"formula": "Ni4RuGa5", "space_group": "P4/mmm", "property": "electric field gradients and quadrupole couplings", "method": {"name": "r²SCAN", "program": "dft", "known_error": "In our tests on 74 crystals, 83 quadrupole couplings of various elements lay typically 10% from the measured ones, and within 25% four times in five, though small ones can be far off."}, "caution": "Some of these results are doubtful; see the notes after them.", "structure": {"cell": {"a": 2.952, "c": 14.088}, "sites": [["Ni", "2g", 0, 0, 0.2057], ["Ni", "2g", 0, 0, 0.4006], ["Ru", "1a", 0, 0, 0], ["Ga", "1d", 0.5, 0.5, 0.5], ["Ga", "2h", 0.5, 0.5, 0.1049], ["Ga", "2h", 0.5, 0.5, 0.3035]], "relaxed_in": "r²SCAN", "starting_structure": "a calculated one from the Alexandria database"}, "values": {"sites": null}, "ground_state": {"method": "r²SCAN", "program": "dft", "energy_above_hull_meV_per_atom": 45, "magnetic_order": "none"}, "notes_on_the_results": {"notes": ["The gradients are for atoms at rest. Vzz is the tensor's principal value of largest size, in 10²¹ V/m², and η its asymmetry. C_Q is the size of eQVzz/h, for ⁶⁹Ga, which has spin 3/2 and Q = +171 mb (Stone, IAEA, INDC(NDS)-0833, 2021). A site's number counts its element's sites in the structure's order. None is given as a value, since a gradient at Ga didn't settle.", "At Ga1, Vzz = −0.44 along c (towards a neighbouring Ga) and η = 0, so ⁶⁹Ga has C_Q = 1.80 MHz and its NQR line at 0.900 MHz.", "At Ga2, Vzz = +0.80 along c (towards a neighbouring Ga) and η = 0, so ⁶⁹Ga has C_Q = 3.30 MHz and its NQR line at 1.65 MHz.", "The gradient at Ga3 didn't settle, since its Vzz of about +0.10 changes by 0.06 on a coarser mesh of k-points.", "By Löwdin's projections, Ga1's p orbital along the axis of Vzz holds 0.82 electrons, and the two across it 0.82 each on average; Ga2's p orbital along the axis of Vzz holds 0.76 electrons, and the two across it 0.77 each on average. These counts move charge from anions to cations, so they compare only between sites with like neighbours, and to about 0.03 electron. In our tests an imbalance of under 0.2 electron followed the gradient poorly.", "Vzz at other sites: Ni1 −2.02, Ni2 −1.34, Ru +4.19.", "At another element's site that isn't called unsure, a coarser mesh of k-points may change the gradient by up to a quarter, or by 0.04 × 10²¹ V/m² where it is small."]}, "run_times": {"this_property": ["r²SCAN single point with electric field gradients (10 atoms, 3,136 k-points): 19 s on 16 vCPUs (AMD EPYC).", "r²SCAN single point with electric field gradients (10 atoms, 1,452 k-points): 47 s on 4 vCPUs (AMD EPYC).", "r²SCAN single point (10 atoms, 864 k-points): 38 s on 4 vCPUs (AMD EPYC).", "Together these used 11 vCPU-minutes."]}}